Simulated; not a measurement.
{"material": "amorphous SiO₂/largely crystalline HfO₂ with an oxide layer of 50% Al and 50% Tm", "family": "dipole layers between amorphous silica and largely crystalline hafnia", "design": {"dopant": "Tm", "codopant": "Al", "share": 50}, "added_cations_1e14_per_cm2": {"Al": 3.63, "Tm": 3.63}, "method": "Learned potentials made this structure. NEP89 quenched the two films, and PET-MAD relaxed them, and then, with every mass set to 25 u, melted the middle of the stack at 5000 K, held it at 3200 K for 4.5 ps, cooled it to 1400 K in 9 ps and then to 100 K, and relaxed it. r²SCAN in our DFT code at 500 eV (PAW, Γ point, dipole correction) then relaxed it for up to 12 steps, towards 0.12 eV/Å. Atoms tagged 0 stayed where the potentials put them, and those tagged 2 moved as one body. The undoped stacks' and crystalline oxides' values were calculated beforehand in our DFT code, with the same PAW files. A threshold shift is the vacuum step of a blank, which is the same stack with a layer of HfO₂, less this stack's. The learned potential is poor for open 4f shells, so it melted Lu in place of Tm, and only the DFT relaxation tells the two apart. There Tm is trivalent, with its 4f electrons held in the core, so their levels are left out of the gap.", "check_against_measurements": "This method missed its check: for six elements, differences between mean shifts were 0.32 V off, where 0.25 was allowed and predicting no change gives 0.44. That supports a large change's direction, and not its size. The other quantities are unchecked. Measured with Al alone, in other stacks: +40 mV for each 10¹⁴/cm² (Suarez-Segovia et al., IEEE Electron Device Letters), and +0.12 V for 0.56 nm of its oxide (Zheng et al., IEEE Transactions on Electron Devices, 2022). No measured shift was compared for Tm.", "limits": "There is no silicon channel, gate metal or fixed charge, and the layer was put at the interface by hand. The potentials have no explicit long-range electrostatics. PET-MAD's energies favour large dipoles more than r²SCAN's do, so it probably exaggerates differences between layers. The slab's free faces can set its gap. The melt's height is fixed by an assumed volume for each oxide, which the added thickness mostly repeats.", "note": "This is one small glass. Its step scatters from glass to glass by 0.6 to 1.2 V, depending on the layer, so only the mean of many is a prediction. A state's shares are as our DFT code divides it among the atoms, and another division would give other shares.", "caution": "Some of these results are doubtful; see the notes after them.", "zero_of_the_shifts": "The blank only adds HfO₂ to HfO₂, which should shift nothing, yet its vacuum step lies 0.26 ± 0.05 V from that of the stack with no layer, for an unknown cause. So the zero of these shifts is unsure by about that much, and those from the blank were mostly more negative than the measured ones. This layer's mean shift is negative from the blank and positive from the stack with no layer, so the calculation doesn't show which way it moves a threshold.", "threshold_shift_of_all_cells_V": {"mean": -0.088, "standard_error": 0.086, "cells": 127, "mean_from_the_stack_with_no_layer": 0.173}, "r2SCAN": {"vacuum_step_hafnia_less_silica_eV": -3.043, "slab_gap_eV": 1.01, "highest_filled_state_shares": {"Si": 0.07, "O": 0.93, "Hf": 0.0, "Al": 0.0, "Tm": 0.0}, "lowest_empty_state_shares": {"Si": 0.01, "O": 0.49, "Hf": 0.47, "Al": 0.02, "Tm": 0.02}, "threshold_shift_V": 1.191, "largest_force_left_eV_per_angstrom": 0.062, "dopants": {"Al": {"effective_coordination_number": 4.26, "oxygen_bond_angstrom": 1.808, "share_of_its_oxygens_on_Si": 0.31, "share_of_its_oxygens_on_Hf": 0.69}, "Tm": {"effective_coordination_number": 5.68, "oxygen_bond_angstrom": 2.23, "share_of_its_oxygens_on_Si": 0.29, "share_of_its_oxygens_on_Hf": 0.76}}, "Si_O_Si_bridges": 43, "oxygens_on_one_Si": 10, "O_O_bonds": 0}, "structure_from_the_learned_potentials": {"cell_angstrom": [10.5, 10.5, 29.0], "elements": "Si Si Si O O O O O Si O O O O O O O O O Si O Si O O O Si O O O O O Si O Si O O Si Si O Si Si Si O O O Si O O O Si O O Si O Si Si O O O O O O O O Si O O O Si Si O Si Si Hf O O Hf Hf O Hf O O O O O O Hf O Hf O Hf Hf O O Hf Hf O O O O Hf O O Hf O O O O Hf Hf Hf O Hf O O O O O Hf O O O O O Hf O Hf Hf O Hf O O O Hf O Hf O O O O O Hf O O O Al Al Tm O O Tm O O O Tm Al O O O O Al Tm O O O", "tags": "10100011001001011011010010101011010110001111011001101101000110010101100012212221222112122222121212221112112111221111212111212122111122222121112111111111111111111111", "positions_angstrom": [[5.874, 9.362, 10.911], [5.356, 6.507, 5.971], [5.574, 1.54, 9.28], [4.18, 5.397, 5.81], [1.628, 4.806, 5.738], [1.114, 8.47, 7.905], [4.832, 3.73, 12.637], [6.694, 4.486, 11.1], [8.049, 5.33, 6.182], [6.78, 2.412, 8.635], [0.688, 8.368, 18.626], [6.089, 2.103, 6.119], [2.906, 4.525, 8.034], [0.245, 1.918, 12.697], [0.042, 10.028, 6.106], [9.095, 3.795, 11.925], [4.322, 7.212, 14.744], [6.75, 5.894, 5.377], [2.885, 5.568, 9.312], [4.727, 9.787, 11.986], [1.043, 8.726, 6.312], [5.451, 8.144, 9.911], [2.514, 9.02, 5.753], [9.442, 9.755, 8.439], [0.384, 0.99, 9.678], [4.476, 9.098, 7.657], [2.951, 1.73, 12.82], [7.927, 3.803, 6.691], [6.721, 7.053, 13.588], [8.487, 1.21, 6.888], [8.26, 4.918, 11.126], [1.615, 1.813, 10.412], [0.017, 8.71, 9.062], [8.408, 6.369, 11.811], [3.513, 2.834, 6.097], [1.603, 2.312, 11.932], [9.262, 2.166, 11.976], [0.571, 7.324, 5.652], [4.574, 1.642, 6.47], [4.758, 7.742, 8.491], [3.357, 3.418, 13.238], [8.043, 1.666, 12.87], [6.121, 0.176, 9.968], [4.972, 2.494, 10.448], [0.358, 5.767, 6.091], [9.532, 1.521, 10.476], [0.68, 9.886, 10.063], [5.62, 6.753, 7.553], [9.351, 6.058, 8.617], [1.561, 5.624, 10.135], [8.831, 4.941, 9.633], [4.083, 9.208, 6.076], [4.214, 5.06, 10.269], [10.229, 8.176, 14.823], [9.804, 0.37, 7.31], [9.713, 7.401, 9.487], [4.896, 7.964, 5.352], [0.142, 5.61, 7.712], [4.504, 1.344, 8.075], [6.621, 4.352, 15.202], [9.636, 7.371, 16.129], [0.369, 1.413, 8.015], [4.37, 0.25, 5.652], [5.165, 4.013, 10.986], [9.456, 5.36, 5.356], [1.188, 7.602, 14.35], [3.315, 7.041, 8.657], [7.902, 7.664, 12.63], [5.913, 7.681, 14.832], [8.207, 6.273, 7.503], [3.06, 4.377, 6.411], [7.349, 2.369, 7.099], [6.566, 7.648, 18.317], [9.888, 5.152, 23.592], [6.392, 7.959, 23.648], [8.131, 10.312, 19.537], [1.142, 9.11, 23.217], [9.89, 10.402, 23.593], [8.139, 3.86, 23.221], [4.644, 1.095, 17.811], [1.14, 7.64, 21.826], [1.138, 5.116, 21.634], [2.889, 5.152, 23.588], [2.01, 2.053, 15.902], [0.747, 3.274, 17.85], [2.89, 1.277, 22.118], [3.017, 9.858, 14.388], [8.142, 9.109, 23.221], [6.387, 2.71, 23.648], [6.389, 1.273, 22.123], [1.139, 3.86, 23.216], [8.137, 2.389, 21.835], [6.095, 9.26, 14.862], [2.891, 6.526, 22.118], [8.129, 4.982, 19.568], [4.648, 10.366, 21.635], [8.208, 3.773, 17.701], [2.891, 7.962, 23.643], [4.645, 5.117, 21.636], [4.64, 3.86, 23.218], [2.83, 3.819, 19.532], [6.385, 3.81, 19.651], [2.447, 7.243, 18.056], [8.141, 7.639, 21.832], [0.68, 6.005, 17.971], [6.466, 6.926, 16.18], [8.139, 5.113, 21.638], [1.418, 4.118, 16.012], [0.973, 4.81, 19.567], [4.731, 10.138, 19.419], [4.642, 7.641, 21.83], [9.888, 1.274, 22.121], [2.732, 6.261, 19.895], [10.01, 0.507, 19.982], [4.649, 6.495, 18.069], [4.794, 3.743, 17.684], [8.139, 10.364, 21.638], [6.48, 2.428, 18.155], [6.389, 5.15, 23.595], [8.483, 8.699, 18.415], [3.143, 8.906, 19.262], [9.738, 3.633, 19.816], [1.138, 10.366, 21.634], [1.616, 0.059, 15.905], [9.893, 7.962, 23.644], [5.411, 0.183, 16.046], [4.644, 9.11, 23.219], [1.138, 2.389, 21.827], [1.331, 10.006, 19.575], [6.371, 9.011, 19.862], [6.371, 1.085, 19.811], [9.812, 6.262, 20.029], [6.391, 6.524, 22.122], [4.64, 2.391, 21.829], [9.889, 6.525, 22.12], [6.39, 10.4, 23.597], [2.891, 10.403, 23.587], [6.43, 6.314, 19.946], [2.888, 2.712, 23.642], [8.377, 1.382, 18.258], [4.582, 4.969, 19.462], [2.939, 0.929, 19.962], [9.89, 2.712, 23.646], [1.429, 0.476, 17.841], [9.568, 2.695, 18.314], [9.783, 7.362, 18.074], [8.356, 5.352, 16.007], [10.185, 4.469, 15.356], [10.48, 9.763, 15.249], [6.642, 2.542, 14.139], [3.263, 4.01, 14.712], [2.52, 8.686, 16.525], [2.656, 5.656, 16.589], [4.749, 5.25, 16.072], [3.994, 0.254, 13.195], [8.216, 6.291, 17.999], [9.123, 8.14, 13.603], [4.98, 1.21, 14.289], [7.231, 8.83, 11.702], [2.779, 8.093, 14.858], [2.808, 2.203, 18.18], [5.505, 9.263, 17.553], [2.097, 3.829, 12.294], [6.731, 1.594, 16.178]]}, "structure_after_r2SCAN": {"cell_angstrom": [10.5, 10.5, 29.0], "elements": "Si Si Si O O O O O Si O O O O O O O O O Si O Si O O O Si O O O O O Si O Si O O Si Si O Si Si Si O O O Si O O O Si O O Si O Si Si O O O O O O O O Si O O O Si Si O Si Si Hf O O Hf Hf O Hf O O O O O O Hf O Hf O Hf Hf O O Hf Hf O O O O Hf O O Hf O O O O Hf Hf Hf O Hf O O O O O Hf O O O O O Hf O Hf Hf O Hf O O O Hf O Hf O O O O O Hf O O O Al Al Tm O O Tm O O O Tm Al O O O O Al Tm O O O", "tags": "10100011001001011011010010101011010110001111011001101101000110010101100012212221222112122222121212221112112111221111212111212122111122222121112111111111111111111111", "positions_angstrom": [[5.868, 9.359, 10.85], [5.356, 6.507, 5.971], [5.578, 1.53, 9.261], [4.18, 5.397, 5.81], [1.628, 4.806, 5.738], [1.114, 8.47, 7.905], [4.776, 3.706, 12.585], [6.677, 4.396, 11.084], [8.049, 5.33, 6.182], [6.78, 2.412, 8.635], [0.56, 8.276, 18.436], [6.089, 2.103, 6.119], [2.906, 4.525, 8.034], [0.19, 1.896, 12.657], [0.042, 10.028, 6.106], [9.055, 3.752, 11.89], [4.224, 7.157, 14.58], [6.75, 5.894, 5.377], [2.833, 5.579, 9.31], [4.694, 9.769, 11.894], [1.043, 8.726, 6.312], [5.467, 8.117, 9.896], [2.514, 9.02, 5.753], [9.442, 9.755, 8.439], [0.357, 0.971, 9.649], [4.476, 9.098, 7.657], [2.881, 1.725, 12.711], [7.927, 3.803, 6.691], [6.65, 6.985, 13.449], [8.487, 1.21, 6.888], [8.232, 4.862, 11.058], [1.568, 1.832, 10.36], [0.017, 8.71, 9.062], [8.351, 6.325, 11.712], [3.513, 2.834, 6.097], [1.519, 2.334, 11.864], [9.214, 2.122, 11.916], [0.571, 7.324, 5.652], [4.574, 1.642, 6.47], [4.758, 7.742, 8.491], [3.29, 3.387, 13.142], [7.985, 1.602, 12.78], [6.143, 0.168, 9.926], [4.949, 2.453, 10.441], [0.358, 5.767, 6.091], [9.489, 1.49, 10.427], [0.675, 9.88, 10.069], [5.62, 6.753, 7.553], [9.351, 6.058, 8.617], [1.553, 5.654, 10.161], [8.821, 4.894, 9.582], [4.083, 9.208, 6.076], [4.208, 5.054, 10.239], [10.14, 8.123, 14.684], [9.804, 0.37, 7.31], [9.692, 7.408, 9.483], [4.896, 7.964, 5.352], [0.142, 5.61, 7.712], [4.504, 1.344, 8.075], [6.498, 4.294, 15.076], [9.527, 7.305, 15.97], [0.369, 1.413, 8.015], [4.37, 0.25, 5.652], [5.133, 3.989, 10.927], [9.456, 5.36, 5.356], [1.089, 7.544, 14.217], [3.315, 7.041, 8.657], [7.84, 7.619, 12.509], [5.812, 7.626, 14.66], [8.207, 6.273, 7.503], [3.06, 4.377, 6.411], [7.349, 2.369, 7.099], [6.437, 7.555, 18.141], [9.759, 4.997, 23.395], [6.262, 7.804, 23.45], [8.004, 10.212, 19.334], [1.013, 8.955, 23.019], [9.761, 10.247, 23.396], [8.01, 3.704, 23.024], [4.529, 1.008, 17.609], [1.011, 7.485, 21.629], [1.009, 4.96, 21.437], [2.76, 4.997, 23.39], [1.881, 1.995, 15.719], [0.621, 3.202, 17.658], [2.761, 1.121, 21.92], [2.909, 9.809, 14.214], [8.013, 8.954, 23.024], [6.258, 2.554, 23.451], [6.26, 1.118, 21.926], [1.01, 3.705, 23.018], [8.008, 2.233, 21.637], [6.001, 9.204, 14.689], [2.762, 6.371, 21.92], [8.002, 4.879, 19.369], [4.519, 10.21, 21.438], [8.081, 3.697, 17.503], [2.762, 7.807, 23.446], [4.516, 4.961, 21.439], [4.511, 3.704, 23.021], [2.695, 3.722, 19.35], [6.264, 3.704, 19.46], [2.307, 7.164, 17.859], [8.012, 7.484, 21.634], [0.522, 5.916, 17.776], [6.354, 6.87, 16.012], [8.01, 4.958, 21.44], [1.286, 4.054, 15.824], [0.845, 4.71, 19.358], [4.608, 10.031, 19.211], [4.514, 7.485, 21.632], [9.759, 1.118, 21.923], [2.593, 6.156, 19.694], [9.876, 0.363, 19.805], [4.538, 6.408, 17.895], [4.65, 3.652, 17.515], [8.01, 10.208, 21.441], [6.358, 2.338, 17.962], [6.26, 4.995, 23.398], [8.36, 8.606, 18.229], [3.016, 8.807, 19.071], [9.609, 3.525, 19.617], [1.009, 10.21, 21.436], [1.51, 0.0, 15.712], [9.764, 7.806, 23.447], [5.325, 0.127, 15.857], [4.515, 8.955, 23.021], [1.009, 2.234, 21.629], [1.215, 9.912, 19.365], [6.236, 8.897, 19.69], [6.244, 0.974, 19.613], [9.684, 6.148, 19.846], [6.262, 6.368, 21.924], [4.512, 2.235, 21.631], [9.76, 6.37, 21.922], [6.261, 10.245, 23.399], [2.762, 10.247, 23.389], [6.306, 6.195, 19.762], [2.759, 2.557, 23.444], [8.267, 1.302, 18.083], [4.45, 4.866, 19.258], [2.824, 0.824, 19.768], [9.761, 2.556, 23.448], [1.307, 0.404, 17.655], [9.438, 2.631, 18.09], [9.655, 7.278, 17.872], [8.233, 5.314, 15.812], [10.054, 4.384, 15.178], [10.362, 9.706, 15.124], [6.519, 2.524, 13.939], [3.191, 3.95, 14.625], [2.431, 8.625, 16.348], [2.53, 5.585, 16.442], [4.632, 5.192, 15.901], [3.886, 0.226, 13.041], [8.092, 6.209, 17.82], [9.044, 8.096, 13.482], [4.866, 1.168, 14.151], [7.216, 8.836, 11.642], [2.686, 8.045, 14.669], [2.699, 2.122, 17.977], [5.407, 9.192, 17.38], [2.013, 3.84, 12.254], [6.632, 1.543, 15.999]]}, "notes_on_the_results": {"known_limit": "Where our DFT code holds a lanthanide's 4f shell in the core, it uses pslibrary's PAW files with an added f projector. That projector was set by agreement with VASP, so a repeat in VASP isn't wholly independent. "}, "run_times": ["melt and quench of 2 cells with the learned potential PET-MAD, 64 runs (164 atoms): 3,037 to 5,929 s each on 4 vCPUs (AMD EPYC, Intel Xeon).", "r²SCAN relaxation in our DFT code, 127 runs (164 atoms): 94 to 840 s each on 16 vCPUs (AMD EPYC, Intel Xeon).", "HSE06 single point in our DFT code, 4 runs (164 atoms): 530 to 1,198 s each on 16 vCPUs (AMD EPYC, Intel Xeon)."]}